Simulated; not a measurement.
{"formula": "RbAlF4", "space_group": "P4/mbm", "property": "dielectric response", "method": {"name": "r²SCAN perturbation theory, at 0 K", "program": "dft", "known_error": "In our tests against measurements, in r²SCAN, electronic permittivities of main-group and closed-shell compounds were typically 4% too high (65 crystals), and static ones under 20 were 4% off (85, mostly measured at room temperature)."}, "notes": ["The indices and the reflectance, at normal incidence, hold well below the gap and above the vibrations, and the polarisability is by Clausius and Mossotti's relation. A single permittivity is a mean over directions, and the single index and the reflectance follow from the mean electronic permittivity. The principal indices are listed lowest first, and the birefringence is their spread.", "Tensors have x along a and y in the plane of a and b, and a Born tensor is that of the atom at its site's listed position, with a row for each direction of the field. An element's sites are numbered in the structure's order.", "The listed frequencies are harmonic, at Γ and transverse, with each degenerate set given once. Stability away from Γ wasn't calculated.", "The remaining notes are on the crystal's structure and ground state.", "The gap of a halide in r²SCAN is typically 25 to 35% too narrow, by our tests."], "values": {"static_permittivity": 6.3, "electronic_permittivity": 2.02, "ionic_permittivity": 4.28, "refractive_index": 1.42, "principal_refractive_indices": [1.414, 1.426, 1.426], "birefringence": 0.012, "reflectance_below_the_gap": 0.03, "electronic_polarisability_Å3_per_formula_unit": 4.99, "static_permittivity_tensor": [[6.19, 0, 0], [0, 6.19, 0], [0, 0, 6.52]], "electronic_permittivity_tensor": [[2.03, 0, 0], [0, 2.03, 0], [0, 0, 2.0]], "born_charges_e": [{"site": "Rb", "mean": 1.24, "tensor": [[1.26, 0.01, 0], [0.01, 1.26, 0], [0, 0, 1.22]]}, {"site": "Al", "mean": 2.92, "tensor": [[2.97, -0.07, 0], [0.07, 2.97, 0], [0, 0, 2.83]]}, {"site": "F1", "mean": -1.04, "tensor": [[-0.94, 0.01, 0], [-0.01, -0.94, 0], [0, 0, -1.25]]}, {"site": "F2", "mean": -1.04, "tensor": [[-1.17, 0.43, 0], [0.43, -1.17, 0], [0, 0, -0.77]]}], "infrared_active_frequencies_cm-1": [89, 91, 105, 205, 247, 334, 401, 528, 582, 677], "permittivity_that_each_adds": [1.27, 1.17, 0.01, 0.08, 0.14, 1.1, 0.03, 0.01, 0.28, 0.2], "other_optical_frequencies_cm-1": [48, 59, 139, 237, 245, 276, 348, 358, 443, 459, 537, 641, 664], "highest_polar_longitudinal_frequency_cm-1": 777}, "structure": {"cell": {"a": 5.112, "c": 6.287}, "sites": [["Rb", "2c", 0, 0.5, 0.5], ["Al", "2a", 0, 0, 0], ["F", "4e", 0, 0, 0.2804], ["F", "4g", 0.2054, 0.7054, 0]], "relaxed_in": "r²SCAN", "starting_structure": "a measured one from the Crystallography Open Database"}, "ground_state": {"method": "r²SCAN", "program": "dft", "energy_above_hull_meV_per_atom": 0, "magnetic_order": "none"}, "notes_on_the_results": {"notes": ["Of the 4.28 that the ions add to the mean permittivity, 1.27 comes from the vibration at 89 cm⁻¹ (kinetic energy 54% Rb and 39% F), 1.17 from that at 91 cm⁻¹ (53% Rb, 33% F and 13% Al) and 1.10 from that at 334 cm⁻¹ (53% Al and 47% F). The polar vibrations' mean frequency, weighted by what each adds and taken over inverse squares, is 116 cm⁻¹.", "The lowest optical vibration's kinetic energy is 100% Rb, and the highest one's 63% Al and 37% F.", "The structure's symmetry forbids piezoelectricity."]}, "run_times": {"this_property": ["r²SCAN DFPT Γ-point phonons, permittivity and Born charges with their ground state (12 atoms, 64 k-points, further k-points of its own for the field's response): 22 s on 16 vCPUs (Intel Xeon)."]}}